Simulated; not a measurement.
{"formula": "Y3Pt", "space_group": "Cmcm", "property": "Bader charges", "method": {"name": "r²SCAN, with Bader's analysis of the density", "program": "our DFT code", "known_error": "In our tests on over 100 crystals, our DFT code's and VASP's mean charges of an element differed by 0.01 e in the median, and by about 0.3 e at most, in perchlorates, where our DFT code's match a calculation with all the electrons."}, "notes": ["Sites are numbered by element in the order of the structure's list, and are given only where an element's atoms differ by 0.05 e or more.", "A Bader charge is not an oxidation state: in a salt it's usually smaller, and in an alloy it also counts how the atoms share the space.", "Our own script averages the atoms' charges, and gives any maximum of the density on a bond between two like atoms of a non-metal or metalloid to those atoms.", "Electrons between the atoms, as in an electride, count as an atom's unless the density has a maximum there.", "The values leave out spin–orbit coupling.", "The remaining notes are on the crystal's structure and ground state.", "r²SCAN can give a metal moments that are too large, or that the real one lacks, and can choose the wrong order."], "caution": "The crystal's structure or ground state is in some doubt; see the notes after the results.", "structure": {"cell": {"a": 3.746, "b": 12.435, "c": 9.621}, "sites": [["Y", "4c", 0, 0.0759, 0.25], ["Y", "8f", 0, 0.3603, 0.0669], ["Pt", "4c", 0, 0.7551, 0.25]], "relaxed_in": "r²SCAN", "starting_structure": "a calculated one from the Alexandria database"}, "values": {"mean_charges_e": {"Y": 0.98, "Pt": -2.93}, "charges_of_unlike_sites_e": {"Y1": 0.92, "Y2": 1.01}, "mean_basin_volumes_Å3": {"Y": 24.2, "Pt": 39.2}}, "ground_state": {"method": "r²SCAN", "program": "our DFT code", "energy_above_hull_meV_per_atom": 37, "magnetic_order": "ferromagnetic", "kind_of_order_is_decided_in_this_method": false}, "notes_on_the_results": {"notes": ["The remaining notes are on the crystal's structure and ground state.", "The crystal lies 37 meV per atom above another structure of this formula, one from the Materials Project in space group Pnma.", "The magnetic order is undecided, since the lowest states are too close to rank with confidence."]}, "run_times": {"this_property": ["Our DFT code, r²SCAN single point with Bader charges, 2 runs (8 atoms, 432 k-points, spin-polarised): 32 s to 2.1 min each on 16 vCPUs (Intel Xeon)."]}}